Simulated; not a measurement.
{"material": "amorphous Ta₇₂Ga₁₇Hf₁₁ oxide", "nominal_atomic_percent": {"Ga": 5.19, "Hf": 3.36, "O": 69.47, "Ta": 21.98}, "how_its_cells_were_made": "The learned potential PET-MAD-S 1.6 cooled 6 melts of about 100 atoms (starting temperature 4200 to 4400 K) at 93 to 98 K/ps, with its pressure corrected to DFT's, to 45% of their starting temperature, and then to 300 K in a few ps. VASP, in r²SCAN+rVV10 without spin, then relaxed each glass's atoms and volume at 0 K. Springs kept the hot anions from pairing. So fast a quench leaves more disorder than a real glass has, and the composition may really crystallise or unmix.", "cell": "Number 6 of 6. One cell's values scatter about the glass's.", "atoms_in_the_cell": {"Ga": 5, "Hf": 3, "O": 71, "Ta": 23}, "structure": {"method": "A learned potential's quench, last relaxed in r²SCAN+rVV10 by our DFT code.", "cubic_cell_side_angstrom": 11.153, "positions_angstrom": {"Ga": [[1.55, 8.51, 4.55], [5.23, 3.38, 0.42], [4.19, 7.64, 7.57], [6.45, 9.42, 8.7], [5.69, 4.98, 3.22]], "Hf": [[3.39, 2.29, 2.59], [3.68, 4.95, 8.93], [11.01, 3.85, 9.24]], "O": [[0.1, 2.31, 4.63], [3.73, 10.24, 1.27], [4.71, 4.99, 10.82], [9.69, 7.89, 7.91], [11.0, 10.59, 0.8], [0.35, 9.59, 7.02], [9.84, 1.63, 1.94], [7.88, 7.15, 0.3], [7.94, 8.22, 4.03], [3.64, 2.27, 0.42], [1.36, 7.26, 6.09], [0.29, 3.07, 7.29], [9.84, 5.64, 5.86], [5.72, 8.79, 7.21], [1.18, 0.97, 6.3], [6.91, 0.23, 1.11], [6.33, 5.8, 1.54], [1.82, 0.44, 11.1], [8.22, 9.92, 8.8], [5.2, 3.6, 8.59], [1.71, 3.38, 2.23], [4.56, 7.32, 5.71], [2.54, 7.1, 3.87], [10.46, 4.65, 11.06], [10.73, 8.47, 4.71], [10.48, 7.28, 10.62], [9.77, 11.08, 5.64], [1.82, 8.88, 0.1], [2.67, 9.95, 5.26], [10.07, 0.66, 8.03], [4.24, 4.84, 4.37], [2.97, 2.16, 4.56], [7.23, 5.15, 9.74], [2.31, 6.26, 9.95], [5.67, 9.8, 4.76], [7.32, 6.51, 6.08], [3.26, 5.91, 7.24], [10.51, 9.67, 9.41], [9.33, 0.81, 10.59], [5.24, 8.06, 0.19], [2.94, 8.93, 7.96], [9.16, 3.31, 8.89], [3.79, 0.29, 6.9], [7.13, 4.1, 7.16], [4.05, 1.28, 9.12], [6.71, 2.75, 10.77], [2.18, 3.65, 9.49], [1.59, 0.28, 8.78], [6.03, 6.89, 3.7], [10.41, 4.13, 2.77], [6.66, 9.02, 1.99], [4.34, 0.58, 3.18], [4.91, 6.67, 9.01], [7.24, 4.47, 4.13], [7.17, 7.79, 9.34], [9.2, 6.65, 2.38], [1.32, 9.3, 2.9], [3.34, 3.08, 7.12], [6.7, 1.61, 8.17], [0.41, 2.11, 10.08], [8.68, 9.53, 0.28], [1.55, 0.89, 2.5], [5.47, 1.45, 5.67], [0.96, 6.35, 1.53], [8.23, 9.3, 6.19], [9.17, 10.42, 2.87], [1.67, 4.58, 5.35], [9.03, 2.89, 5.88], [5.04, 3.45, 2.26], [0.18, 5.66, 8.27], [5.63, 10.3, 10.03]], "Ta": [[11.1, 0.19, 10.17], [8.77, 0.14, 1.13], [2.09, 10.4, 7.22], [6.1, 6.46, 10.59], [10.43, 5.49, 1.57], [10.36, 1.7, 6.39], [6.4, 7.97, 5.42], [1.77, 10.33, 1.5], [7.27, 3.36, 9.07], [9.64, 9.96, 7.47], [1.93, 2.81, 5.96], [5.49, 9.89, 0.69], [1.19, 7.2, 10.99], [2.54, 1.82, 10.02], [3.06, 5.96, 5.22], [7.35, 7.32, 2.26], [0.2, 2.37, 2.78], [10.88, 6.77, 6.9], [8.91, 8.33, 10.07], [4.98, 1.88, 7.52], [8.1, 4.69, 5.75], [9.26, 9.53, 4.47], [4.42, 11.14, 4.94]]}}, "density": {"method": "The volume that VASP's r²SCAN+rVV10 gave after the learned potential's quench.", "known_error": "It was 4% from the measured density (root mean square) in 45 oxide glasses and dense films.", "g_per_cm3": 7.4}, "thermal_conductivity": {"method": "Calculated by the harmonic theory of Allen and Feldman, in r²SCAN+rVV10 without spin, by our plane-wave PAW DFT code. That relaxed the cell's atoms again at its volume, to 0.003 eV/Å, and found its force constants by perturbation theory, at 500 eV and Γ. They were interpolated to 4×4×4 wavevectors, with the long-ranged forces of the Born charges. A mode's diffusivity sums its couplings to the others by the heat flux, and we gave that sum's delta function a Gaussian's standard deviation of 1.1 meV, which is four spacings of the lower half of the modes. The modes have Bose–Einstein statistics, and the structure is frozen at every temperature. Anharmonicity, the long free paths of sound waves, any electrons' heat and a film's interfaces are left out.", "known_error": "It usually reads low, and it failed its check on films. For about 55 bulk oxide glasses at room temperature, it gave a median 0.8 of the measured value, and 0.65 to 1.1 for eight in ten. About a quarter of those were measured as diffusivities, which we multiplied by our own heat capacities. For 19 oxide and nitride films the median was 0.8 too, but that range was 0.5 to 1.6, and it predicted the changes between one laboratory's films no better than assuming none. In–Zn and In–Ga–Zn oxides read 0.45 to 0.75, and no oxide of Hf or Zr could be checked. Other temperatures are nearly unchecked, and the cold values can be much lower still, as Si₃N₄'s was at 100 K.", "cautions": ["Some of these results are doubtful; see the notes after them."], "at_300_k_w_per_m_k": 0.686, "along_x_y_and_z_at_300_k_w_per_m_k": [0.659, 0.669, 0.731], "by_temperature_w_per_m_k": {"100 K": 0.36, "150 K": 0.481, "200 K": 0.57, "250 K": 0.636, "300 K": 0.686, "400 K": 0.753, "500 K": 0.793, "600 K": 0.817}, "notes_on_the_results": {"cautions": ["In this cell, some interpolated modes away from Γ are imaginary, and are left out."]}}, "dielectric_response": {"method": "Perturbation theory in r²SCAN+rVV10 by our DFT code, on a shifted 2×2×2 mesh, with the ions' part from the harmonic modes at Γ. One soft mode can dominate that part in a cell.", "known_error": "These weren't themselves checked against measurements. In 356 oxide cells both constants were a median 2% above those of a method in VASP, whose static constant erred by about 25% against measured oxides. That one was 1.6 to 1.8 times too high for five of nine films with much La or Zr, and only 0.4 to 0.6 of the four highest measured constants, those of Nb₂O₅, SrTa₂O₆, LaLuO₃ and a bismuth borate.", "electronic_dielectric_constant": 4.12, "static_dielectric_constant": 17.0, "mean_born_charges_e": {"Ga": 3.36, "Hf": 5.61, "O": -2.37, "Ta": 5.86}}, "run_times": ["r²SCAN+rVV10 relaxation, perturbation theory with a field and Allen–Feldman sums in our DFT code (102 atoms): 617 s on 16 vCPUs (AMD EPYC)."]}